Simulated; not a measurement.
{"formula": "Sr3Pt2Sn2", "space_group": "Pbcm", "property": "orbital make-up of the electronic states", "method": {"name": "r²SCAN, with Löwdin's projections of the states", "program": "our DFT code", "known_error": "In our tests on 61 crystals, our DFT code and VASP agreed within 0.05 eV on a centre and 1 point on a share nine times in ten, but another choice of orbitals often changes a share by 10 to 60% of itself, and typically moves a centre by 0.1 eV, or by 0.3 for an early metal's d and 0.7 for a metal's p."}, "notes": ["Our DFT code projects the states on free atoms' orbitals, made orthogonal by Löwdin's method, and our own script averages over energy, so counts and shares are approximate.", "A shell's centre is the mean energy of the middle 80% of its filled states, over all its element's atoms, and its marks are the means around their 10% and 90% points. Its count includes its share of the bonds, so a formally empty shell has one too.", "Energies are from the Fermi level, and states are counted down to −12 eV, or −17 for Sn 5s and Sn 5p. A shell may have gaps between its marks, so its centre is a mean and needn't be a level. Weight in a distant band can pull a mark far out, and the centre too.", "Densities of states are of both spins, and are converged to about 5%, except beside narrow peaks and in dips. Those at the Fermi level are averaged over about 0.1 eV, so beside a steep edge they take in its tail.", "The rest of the states lies in shells that aren't named, such as most elements' outer s, or in no orbital, as between the atoms. Most metals' empty p shells aren't projected on, so their neighbours' counts and shares take in part of that weight.", "The empty d shell of Sr is projected on for the shares, and not for the counts.", "The d shell of Sr is wide enough to take in part of the neighbours' states, so its weight at the Fermi level can be too high.", "These states are calculated without spin–orbit coupling, which would split Pt 5d and Sn 5p."], "structure": {"cell": {"a": 6.122, "b": 8.852, "c": 14.246}, "sites": [["Sr", "4d", 0.1458, 0.2506, 0.25], ["Sr", "8e", 0.3534, 0.6072, 0.0987], ["Pt", "8e", 0.1154, 0.5331, 0.588], ["Sn", "4c", 0.1343, 0.25, 0], ["Sn", "4d", 0.3393, 0.9036, 0.25]], "relaxed_in": "r²SCAN", "starting_structure": "a calculated one from the Alexandria database"}, "values": {"filled_shells": {"Pt 5d": {"electrons_per_atom": 9.3, "centre_eV": -3.2, "lower_mark_eV": -4.3, "upper_mark_eV": -2.1}, "Sn 5s": {"electrons_per_atom": 1.6, "centre_eV": -7.5, "lower_mark_eV": -8.7, "upper_mark_eV": -3.1}, "Sn 5p": {"electrons_per_atom": 3.6, "centre_eV": -2.23, "lower_mark_eV": -4.7, "upper_mark_eV": -0.5}}, "states_at_the_fermi_level_per_eV_per_atom": 0.36, "mean_states_per_eV_per_atom_in_ranges_from_the_fermi_level": {"−1.5 to 0 eV": 0.47, "−0.3 to 0 eV": 0.38, "0 to 0.3 eV": 0.37, "0 to 1.5 eV": 0.52}, "shares_at_the_fermi_level_percent": {"Sn 5p": 38, "Sr 4d": 31, "Pt 5d": 19, "Sn 5s": 2, "the rest": 10}, "states_at_the_fermi_level_per_eV_per_atom_of_its_element": {"Sr 4d": 0.26, "Pt 5d": 0.25, "Sn 5s": 0.023, "Sn 5p": 0.49}}, "ground_state": {"method": "r²SCAN", "program": "our DFT code", "energy_above_hull_meV_per_atom": 0, "magnetic_order": "none"}, "notes_on_the_results": {"notes": ["Within 1.5 eV of the Fermi level the density of states, per eV and atom and averaged over about 0.1 eV, is highest (0.70) at +0.90 eV. Within 1.5 eV of the Fermi level it is lowest (0.32) at +0.10 eV."]}, "run_times": {"this_property": ["Our DFT code, r²SCAN single point with density of states, 2 runs (28 atoms, 72 k-points, 440-point k-mesh for the density of states): 3.4 to 6.8 min each on 16 vCPUs (Intel Xeon).", "Of these, the runs added for the analysis of the shells (methods run: r²SCAN) used 54 vCPU-minutes.", "Of these, the runs added for the analysis of the Fermi level (methods run: r²SCAN) used 1.8 vCPU-hours.", "A calculation may also rest on runs that weren't added for it."]}}